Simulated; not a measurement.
{"formula": "WTe2", "space_group": "Pmn2_1", "property": "dilute substitutional solute", "of": {"solute": "Cu"}, "method": {"name": "r²SCAN+rVV10 supercell, relaxed in a fixed cell and corrected for its strain", "program": "dft", "known_error": "In pure non-magnetic metals, plain r²SCAN missed 22 measured heats of solution by 0.13 eV on average and up to 0.5, 32 changes of volume by 0.6 Å³ and up to 3.8, with transition metals' the worst, and 18 bindings with a vacancy by 0.07 eV and up to 0.2, and all three heats at saturation were 0.3 to 0.7 eV too high; no compound was checked."}, "notes": ["One atom of Cu took the place of one of W or Te in a supercell of 48 atoms that repeats every 9.4 Å, and the atoms were relaxed in the fixed cell. Each of six unlike sites was calculated.", "No site between the atoms was calculated. Each relaxation kept its starting symmetry, so a lower form with less would have been missed. Zero-point motion and the entropy of vibrations are left out.", "An element's sites are numbered in the order in which the structure lists them.", "The values leave out spin–orbit coupling."], "caution": "Some of these results are doubtful; see the notes after them.", "values": {"replaces": "W", "site": ["W", "2a", 0, 0.0565, 0], "heat_of_solution_from_its_element_eV": 1.31, "chemical_potential_of_the_replaced_atom_for_that_heat_from_its_element_eV": -0.34, "heat_of_solution_at_saturation_eV": 1.44, "change_of_volume_Å3_per_solute_atom": 2.9}, "structure": {"cell": {"a": 3.5, "b": 6.278, "c": 14.383}, "sites": [["W", "2a", 0, 0.0565, 0], ["W", "2a", 0, 0.5882, 0.4853], ["Te", "2a", 0, 0.1921, 0.3914], ["Te", "2a", 0, 0.3144, 0.8481], ["Te", "2a", 0, 0.6603, 0.0938], ["Te", "2a", 0, 0.8453, 0.6371]], "relaxed_in": "r²SCAN+rVV10", "starting_structure": "a calculated one from the Materials Project"}, "ground_state": {"method": "r²SCAN+rVV10", "program": "dft", "energy_above_hull_meV_per_atom": 0, "magnetic_order": "none"}, "notes_on_the_results": {"notes": ["Its heat of solution on W1 is 1.31 eV, counted from fcc Cu (space group Fm-3m). That is for the growth of the host that favours the solute most, with a chemical potential, counted from the element at 0 K, of −0.34 eV for W, in equilibrium with elemental Te. It would be 1.32 eV on W2, 2.06 eV on Te3, 2.06 eV on Te1, 2.72 eV on Te4 and 2.73 eV on Te2, in the growth that favours each. So those differences aren't site preferences. In a growth in which the host is poorest in W, the Cu prefers the site of W1 to that of Te3 by 0.92 eV. In a growth in which the host is poorest in Te, the Cu prefers the site of W1 to that of Te3 by 0.41 eV. At saturation the heat on W1 is 1.44 eV, with chemical potentials, counted from the elements at 0 K, of −0.14 eV for Cu and −0.34 eV for W, in equilibrium with elemental Te and solid CuTe from the Materials Project. The higher that is, the less dissolves.", "Relaxing moves the nearest atoms: 6 Te by between 0.14 Å inwards and 0.44 Å outwards; 2 W by 0.07 Å outwards on average. By the cell's stress and the host's bulk modulus, each atom of Cu would swell the crystal by 2.9 Å³, or 11% of a mean atom's volume. The Cu has next to no moment.", "Only the neutral solute was calculated. The host's bands only touch or overlap slightly, so the real crystal may have a gap, and a charged solute may then cost less.", "The remaining notes are on the crystal's structure and ground state.", "The ground state's bands, in r²SCAN+rVV10, touch or overlap only slightly, and that functional can close a real gap."]}, "run_times": {"this_property": ["Choice of a supercell: 2 s on 16 vCPUs (AMD EPYC).", "r²SCAN+rVV10 single point, 17 runs: from 22 s (12 atoms, 432 k-points) to 2.8 min (48 atoms, 108 k-points) on 16 vCPUs (AMD EPYC), summing to 25 min.", "r²SCAN+rVV10 relaxation in a fixed cell, 12 runs (48 atoms, 16 k-points): from 47 s (5 steps) to 2.2 min (8 steps) on 16 vCPUs (AMD EPYC), summing to 16 min.", "Together these used 11 vCPU-hours.", "Its runs, timed or not, include those on the perfect crystal, but not any shared ones behind its elements' energies and its competing phases."]}}